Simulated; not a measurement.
{"formula": "MgTe", "space_group": "P6_3/mmc", "property": "surface energy and band edges", "of": {"face": "(1 1 -2 4)", "termination": "MgTe, with MgTe at 1.32 Å beneath it as cut"}, "method": {"name": "r²SCAN+rVV10 on a slab, with HSE06 for the band edges that are marked so", "program": "dft", "known_error": "In our tests on ten faces, ionisation energies were on average 0.4 eV off in HSE06 and 0.8 in r²SCAN, and up to 1.1 and 1.7 too low (MgO), and seven faces' affinities 0.3 and 0.4 eV off on average, and up to 0.9 and 1.2; the surface energy is untested."}, "notes": ["The cut breaks 15.3 Mg–Te (2.96 Å) bonds per nm², for the two new faces together.", "The slab is bare and stoichiometric. A learned potential (PET-OMat) chose its cut and starting positions, from which r²SCAN+rVV10 relaxed it, with its middle held. A reconstruction may have been missed.", "The remaining notes are on the crystal's structure and ground state.", "The gap in r²SCAN+rVV10 is typically 20 to 30% too narrow, by our tests.", "With spin–orbit coupling a gap in r²SCAN+rVV10 is usually too narrow, so it needn't be nearer the real one than the gap without."], "caution": "The crystal's structure or ground state is in some doubt; see the notes after the results.", "values": {"surface_energy_J_per_m2": 0.54, "ionisation_energy_eV": 5.04, "electron_affinity_eV": 3.66, "ionisation_energy_hse06_eV": 5.18, "electron_affinity_hse06_eV": 3.68, "gap_at_face_eV": 1.38, "tensile_surface_stress_averaged_over_directions_N_per_m": 0.8, "outer_atoms_move_out_from_slab_middle_A": {"Mg": -0.31, "Te": 0.13}}, "structure": {"cell": {"a": 4.191, "c": 6.839}, "sites": [["Mg", "2a", 0, 0, 0], ["Te", "2c", "1/3", "2/3", 0.25]], "relaxed_in": "r²SCAN+rVV10", "starting_structure": "a calculated one from the Open Quantum Materials Database", "slab": {"atoms": 48, "thickness_A": 15.9, "surface_cell": {"a": 7.26, "b": 10.82, "gamma": 90.0}}}, "ground_state": {"method": "r²SCAN+rVV10", "program": "dft", "energy_above_hull_meV_per_atom": 23, "magnetic_order": "none"}, "notes_on_the_results": {"notes": ["The values leave out spin–orbit coupling, which takes the crystal's gap from 1.38 to 1.13 eV, and can move both band edges.", "The remaining notes are on the crystal's structure and ground state.", "The crystal lies 23 meV per atom above another structure of this formula, a measured one (COD 1538744) in space group P6_3mc."]}, "run_times": {"this_property": ["The learned potential PET-OMat, first guess at the structure, which DFT may not use (4 atoms): 11 s on 4 vCPUs (AMD EPYC).", "The learned potential PET-OMat, screening and relaxations of candidate slabs, 3 runs (at most 128 atoms): from 18 s (1 face) to 2.1 min (13 faces) on 16 vCPUs, summing to 2.9 min.", "r²SCAN+rVV10 relaxation in a fixed cell, 6 runs (cell with vacuum): from 9 s (16 atoms, 12 k-points, 5 steps) to 32 s (48 atoms, 6 k-points, 4 steps) on 16 vCPUs (AMD EPYC), summing to 1.8 min.", "r²SCAN+rVV10 single point, 4 runs (cell with vacuum): from 7 s (24 atoms, 15 k-points) to 31 s (48 atoms, 6 k-points) on 16 vCPUs, summing to 71 s.", "r²SCAN+rVV10 single point, 8 runs: from 8 s (4 atoms, 105 k-points) to 47 s (32 atoms, 4 k-points, cell with vacuum) on 4 vCPUs (AMD EPYC), summing to 2.6 min.", "r²SCAN+rVV10 single point with band energies, 3 runs (cell with vacuum): from 15 s (24 atoms, 15 k-points, bands at 26 k-points) to 49 s (48 atoms, 6 k-points, bands at 14 k-points) on 16 vCPUs (AMD EPYC), summing to 99 s.", "r²SCAN+rVV10 single point with band energies, 2 runs (4 atoms, bands at 1 k-point): 7 s (75 k-points) and 8 s (196 k-points) on 4 vCPUs (AMD EPYC).", "HSE06 single point with band energies (4 atoms, 196 k-points, bands at 2 k-points): 11 s on 16 vCPUs (AMD EPYC).", "HSE06 single point, 3 runs (cell with vacuum): from 81 s (16 atoms, 6 k-points) to 15 min (32 atoms, 4 k-points) on 16 vCPUs (AMD EPYC), summing to 21 min.", "Together these used 7.9 vCPU-hours.", "These runs were for 3 cuts of its faces together."]}}